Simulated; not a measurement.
{"formula": "AlNbCl8", "space_group": "Cmcm", "property": "band gap", "method": {"name": "HSE06, without phonons or spin–orbit coupling, but for the values that name the coupling", "program": "dft", "known_error": ""}, "notes": ["HSE06's band edges were sought on its k-mesh, at points where the ground state's bands lie at or near their edges, and where its own levels pointed to a narrower gap. So a place that symmetry doesn't fix is usually taken from those bands, and is only rough.", "Coordinates of k are in the reciprocal axes of the conventional cell."], "structure": {"cell": {"a": 7.674, "b": 17.069, "c": 8.124}, "sites": [["Al", "4c", 0, 0.1853, 0.25], ["Nb", "4c", 0, 0.3922, 0.25], ["Cl", "8f", 0, 0.119, 0.0326], ["Cl", "8f", 0, 0.3699, 0.5303], ["Cl", "8g", 0.216, 0.2708, 0.25], ["Cl", "8g", 0.2266, 0.4748, 0.25]], "relaxed_in": "r²SCAN+rVV10", "starting_structure": "a calculated one from the Materials Project"}, "values": {"band_gap_eV": 3.25, "gap_type": "indirect", "valence_top_at": "near k = (0.3, 1, 0)", "conduction_bottom_at": "near k = (0, 0, 0.33)", "least_direct_gap_eV": 3.29, "least_direct_gap_at": "Γ", "band_gap_with_spin_orbit_eV": 3.25}, "ground_state": {"method": "r²SCAN+rVV10", "program": "dft", "energy_above_hull_meV_per_atom": 20, "band_gap_eV": 2.37, "magnetic_order": "none"}, "notes_on_the_results": {"notes": ["Spin–orbit coupling doesn't change the gap in r²SCAN on this structure, and so is taken not to change HSE06's."]}, "run_times": {"this_property": ["HSE06 single point with band energies (20 atoms, 3×3×3 k-mesh, bands at 6 k-points): 15 s on 16 vCPUs (AMD EPYC).", "r²SCAN single point, 2 runs (20 atoms): 9 s (3×3×3 k-mesh) and 18 s (90 k-points) on 4 vCPUs (Intel Xeon).", "r²SCAN single point with band energies, 2 runs (20 atoms, 3×3×3 k-mesh): 14 s (bands at 22 k-points) and 33 s (bands at 55 k-points) on 4 vCPUs (Intel Xeon 6975P-C).", "r²SCAN+SOC single point with band energies (20 atoms, 3×3×3 k-mesh, with a search for the band edges over many further k-points): 20 s on 16 vCPUs (AMD EPYC).", "Together these used 14 vCPU-minutes.", "Of these, the runs added for a study of the band edges with spin–orbit coupling (methods run: r²SCAN, r²SCAN+SOC) used 10 vCPU-minutes.", "A calculation may also rest on runs that weren't added for it."]}}